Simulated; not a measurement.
{"formula": "HfPdIn5", "space_group": "P4/mmm", "property": "electric field gradients and quadrupole couplings", "method": {"name": "r²SCAN", "program": "dft", "known_error": "In our tests on 74 crystals, 83 quadrupole couplings of various elements lay typically 10% from the measured ones, and within 25% four times in five, though small ones can be far off."}, "notes": ["The gradients are for atoms at rest. Vzz is the tensor's principal value of largest size. A coupling is the size of eQVzz/h, for the isotope's tabulated quadrupole moment Q (Stone, IAEA, INDC(NDS)-0833, 2021). A site's number counts its element's sites in the structure's order.", "Spin–orbit coupling is left out, which can move the gradients at and beside Hf and In. In our tests it moved some heavy elements' by next to nothing, and Bi's in Bi₂Se₃ by over half."], "caution": "Some of these results are doubtful; see the notes after them.", "structure": {"cell": {"a": 4.653, "c": 7.142}, "sites": [["Hf", "1a", 0, 0, 0], ["Pd", "1b", 0, 0, 0.5], ["In", "1c", 0.5, 0.5, 0], ["In", "4i", 0, 0.5, 0.2876]], "relaxed_in": "r²SCAN", "starting_structure": "a calculated one from the Alexandria database"}, "values": {"sites": {"Hf": {"Vzz_1e21_V_per_m2": -7.02, "asymmetry": 0.0, "isotope": "177Hf", "quadrupole_coupling_size_MHz": 572, "highest_NQR_line_MHz": 123}, "Pd": {"Vzz_1e21_V_per_m2": null}, "In1": {"Vzz_1e21_V_per_m2": 6.6, "asymmetry": 0.0, "Vzz_axis": "along c", "isotope": "115In", "quadrupole_coupling_size_MHz": 123, "highest_NQR_line_MHz": 20.5}, "In2": {"Vzz_1e21_V_per_m2": 16.7, "asymmetry": 0.34, "Vzz_axis": "at right angles to c", "isotope": "115In", "quadrupole_coupling_size_MHz": 313, "highest_NQR_line_MHz": 51.6}}}, "ground_state": {"method": "r²SCAN", "program": "dft", "energy_above_hull_meV_per_atom": 89, "magnetic_order": "none"}, "notes_on_the_results": {"notes": ["In 10²¹ V/m², Vzz comes out as +0.06 (asymmetry 0.00) at Pd. That isn't given as a value, since it changes much with the k-points.", "By Löwdin's projections, In1's p orbital along the axis of Vzz holds 0.65 electrons, and the two across it 0.75 each on average; In2's p orbital along the axis of Vzz holds 0.53 electrons, and the two across it 0.76 each on average. These counts move charge from anions to cations, so they compare only between sites with like neighbours, and to about 0.03 electron. In our tests such counts followed large changes of a gradient, but not always those of about 10%.", "At Hf, a coarser mesh of k-points may change the gradient by up to a quarter, or by 0.04 × 10²¹ V/m² where it is small."]}, "run_times": {"this_property": ["r²SCAN single point with electric field gradients (7 atoms, 2,592 k-points): 9 s on 16 vCPUs (AMD EPYC).", "r²SCAN single point with electric field gradients (7 atoms, 1,210 k-points): 31 s on 4 vCPUs (Intel Xeon).", "r²SCAN single point (7 atoms, 576 k-points): 13 s on 4 vCPUs (AMD EPYC).", "Together these used 5.3 vCPU-minutes."]}}